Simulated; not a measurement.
{"formula": "BaTiO3", "space_group": "R3m", "property": "surface energy and band edges", "of": {"face": "(1 0 -1 0)", "terminations": ["half a plane of O, with BaTiO at 0.85 Å beneath it as cut", "half a plane of O, with BaTiO at 0.79 Å beneath it as cut"]}, "method": {"name": "r²SCAN on a slab, with HSE06 for the band edges that are marked so", "program": "dft", "known_error": "In our tests on ten faces, ionisation energies were on average 0.4 eV off in HSE06 and 0.8 in r²SCAN, and up to 1.1 and 1.7 too low (MgO), and seven faces' affinities 0.3 and 0.4 eV off on average, and up to 0.9 and 1.2; the surface energy is untested."}, "notes": ["The band edges are the crystal's own, and leave out the face's states in the gap, which either side may hold.", "The cut leaves half of one plane on each side, and a face that ends in a whole plane can have very different values.", "The cut breaks 25.2 Ba–O (2.78 to 2.93 Å) and 10.1 Ti–O (1.87 to 2.16 Å) bonds per nm², for the two new faces together.", "The slab's two sides differ, so its energy and stress are their means, and any pair of numbers is in the order of the terminations.", "The slab is bare and stoichiometric. A learned potential (PET-OMat) chose its cut and starting positions, from which r²SCAN relaxed it, with its middle held. A reconstruction may have been missed.", "The remaining notes are on the crystal's structure and ground state.", "The gap in r²SCAN is typically 20 to 30% too narrow, by our tests."], "caution": "Some of these results are doubtful; see the notes after them.", "values": {"mean_surface_energy_J_per_m2": 0.95, "ionisation_energy_eV": [6.29, 5.96], "electron_affinity_eV": [3.42, 3.09], "ionisation_energy_hse06_eV": [7.01, 6.68], "electron_affinity_hse06_eV": [3.05, 2.72], "empty_surface_states_below_conduction_bottom_eV": 0.35, "mean_tensile_surface_stress_averaged_over_directions_N_per_m": 0.8, "outer_atoms_move_out_from_slab_middle_A": [{"O": 0.25}, {"O": 0.3}]}, "measured": ["Measured on BaTiO3 (P4mm): electron affinity 3.82 eV.", "Measured on BaTiO3 (phase not stated): electron affinity 3.82 eV (conduction band minimum relative to vacuum)."], "structure": {"cell": {"a": 5.68, "c": 6.994}, "sites": [["Ba", "3a", 0, 0, 0], ["Ti", "3a", 0, 0, 0.4866], ["O", "9b", 0.1635, 0.8365, 0.3496]], "relaxed_in": "r²SCAN", "starting_structure": "a measured one from the Crystallography Open Database", "slab": {"atoms": 55, "thickness_A": 18.0, "surface_cell": {"a": 5.68, "b": 6.99, "gamma": 90.0}}}, "ground_state": {"method": "r²SCAN", "program": "dft", "energy_above_hull_meV_per_atom": 0, "magnetic_order": "none"}, "notes_on_the_results": {"notes": ["Relaxing moves O atoms by up to 1.5 Å, so the values are of a face that has rearranged, and may no longer end as it was cut.", "The surface stress isn't converged with thickness: a thinner slab gives 0.5 N/m."]}, "run_times": {"this_property": ["The learned potential PET-OMat, first guess at the structure, which DFT may not use (5 atoms): 10 s on 4 vCPUs (AMD EPYC).", "The learned potential PET-OMat, screening and relaxations of candidate slabs, 4 runs (at most 128 atoms): from 38 s (1 face) to 4.4 min (12 faces) on 16 vCPUs, summing to 7.1 min.", "r²SCAN single point, 8 runs (cell with vacuum): from 22 s (40 atoms, 20 k-points) to 5.8 min (55 atoms, 80 k-points) on 16 vCPUs, summing to 12 min.", "r²SCAN single point, 12 runs: from 4 s (5 atoms, 150 k-points) to 81 s (35 atoms, 6 k-points, cell with vacuum) on 4 vCPUs, summing to 7.8 min.", "r²SCAN relaxation in a fixed cell, 6 runs (cell with vacuum): from 54 s (40 atoms, 12 k-points, 5 steps) to 9.6 min (55 atoms, 9 k-points, 12 steps) on 16 vCPUs, summing to 19 min.", "r²SCAN single point with band energies, 3 runs (cell with vacuum): from 2.2 min (40 atoms, 20 k-points, bands at 46 k-points) to 3.1 min (55 atoms, 12 k-points, bands at 29 k-points) on 16 vCPUs, summing to 7.9 min.", "r²SCAN single point with band energies, 2 runs (5 atoms, bands at 1 k-point): 2 s (128 k-points) and 5 s (108 k-points) on 4 vCPUs (AMD EPYC).", "HSE06 single point with band energies (5 atoms, 128 k-points, bands at 2 k-points): 12 s on 16 vCPUs (Intel Xeon).", "HSE06 single point, 3 runs (cell with vacuum): from 2.5 min (30 atoms, 9 k-points) to 10 min (35 atoms, 6 k-points) on 16 vCPUs (AMD EPYC), summing to 16 min.", "Together these used 17 vCPU-hours.", "These runs were for 5 cuts of its faces together."]}}